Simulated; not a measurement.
{"formula": "NaBiO3", "space_group": "R-3", "property": "relaxed structure and ground state", "method": {"name": "AM05", "program": "VASP 6.6.1", "in_general": "The crystal is relaxed with density functional theory in VASP, a plane-wave PAW code, using AM05, a GGA functional, with spin. DFT starts from a learned potential's guess (PET-MAD or PET-OMat) where that lies near the starting structure, and from the starting structure too where the guess goes far. A few collinear magnetic orders are tried wherever a moment survives, and the relaxation keeps the starting symmetry unless such an order lowers it. All this is at 0 K, for perfectly ordered crystals, without zero-point energy, spin–orbit coupling, a Hubbard U or long-range dispersion forces. VASP gives the energies, forces and stresses, and our own optimiser moves the atoms and the cell, with the stress corrected for the finite cutoff."}, "structure": {"cell": {"a": 5.614, "c": 16.246}, "sites": [["Na", "6c", 0, 0, 0.1378], ["Bi", "6c", 0, 0, 0.3421], ["O", "18f", 0.0158, 0.389, 0.9262]], "relaxed_in": "AM05", "starting_structure": "a measured one from the Crystallography Open Database", "before_relaxation": {"space_group": "R-3", "cell": {"a": 5.567, "c": 15.989}, "sites": [["Na", "6c", 0, 0, 0.1446], ["Bi", "6c", 0, 0, 0.3428], ["O", "18f", 0.0174, 0.3888, 0.9256]]}}, "values": {"volume_Å3_per_atom": 14.78, "density_g_per_cm3": 6.29, "band_gap_eV": 1.3, "least_direct_gap_eV": 1.42, "magnetic_order": "none"}, "measured": ["Measured at an unlisted temperature: a = 5.567 Å and c = 15.989 Å (Kumada et al., Materials Research Bulletin 35, 2397, 2000; COD 1526788). The relaxed volume is 3.3% larger. In the measured cell, the relaxed fractional coordinates put every atom within 0.11 Å of its measured place."], "notes_on_the_results": {"notes": ["Relaxed NaBiO₃: space group R-3, 10 atoms in the primitive cell, 14.78 Å³ per atom, 6.29 g/cm³", "Neighbours: Na has 6 O (3 at 2.38 and 3 at 2.60 Å) [NaO₆ octahedron, angles 68 to 102°]. Bi has 6 O (3 at 2.11 and 3 at 2.15 Å) [BiO₆ octahedron, angles 80 to 98°]. O has 2 Bi at 2.11 and 2.15 Å (100° apart) and 2 Na at 2.38 and 2.60 Å. The shortest Bi–Bi distance is 3.25 Å, Na–Bi 3.32 Å and Na–Na 3.37 Å.", "Elemental O couldn't be calculated in AM05, so there is no formation energy.", "Magnetism: no moments survive from a start with parallel spins.", "Band gap (AM05): 1.30 eV, indirect, from a point near k = (0.56, −0.39, 0.44) to Γ. The least direct gap is 1.42 eV, at Γ. Here k is in the reciprocal axes of the conventional cell."]}, "run_times": {"this_calculation": ["VASP, AM05 single point, 2 runs (10 atoms): 37 s (162 k-points) and 41 s (50 k-points, spin-polarised, light settings) on 16 vCPUs.", "The learned potential PET-OMat, finite-difference Hessian to precondition DFT's relaxation (10 atoms): 8 s on 4 vCPUs (Intel Xeon).", "VASP, AM05 relaxation (10 atoms, 50 k-points, 3 steps): 86 s on 16 vCPUs (AMD EPYC).", "VASP, AM05 single point with band energies (10 atoms, 4×4×4 k-mesh, bands at 130 k-points): 69 s on 16 vCPUs (Intel Xeon).", "Together these used 63 vCPU-minutes."]}}